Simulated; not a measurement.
{"material": "amorphous B₆₉H₂₆N₅ at 1.470 g/cm³", "family": "covalent amorphous films", "design": {"base": "B", "second": "H", "second_percent": 26, "third": "N", "third_percent": 5, "fourth": null, "fourth_percent": 0, "packing": 66}, "nominal_atomic_percent": {"B": 69.0, "H": 26.0, "N": 5.0}, "method": "One cell of this glass, which learned potentials quenched from the melt and DFT then relaxed. One cell's values scatter about the glass's. Springs hindered gas molecules from forming while it was hot, and where there is Si they also hinder any O from bonding to C or H. The density is an input. So fast a quench leaves far more dangling bonds than a real film has, and the composition may really crystallise or unmix. VASP then calculated the cells in r²SCAN+rVV10 at one k-point, without spin. A cell counts as relaxed if no force is over 0.15 eV/Å. A learned potential proposes how the ions follow a strain or a field, and directions in which it slides are pinned. That can leave one cell's modulus a fifth too high. The moduli are Voigt's averages, an upper bound. Neighbours are counted within 0.4 Å of the sum of their covalent radii but not across four-membered rings, and their means are over the atoms other than hydrogen. The mean bond length averages each kind of bond's median, and leaves out bonds to hydrogen. The formation energy is from the elements' crystals and molecules, whose runs had their own cutoff and k-meshes, with no correction. The electrons' responses are plain r²SCAN's. The spectrum is of independent electrons on a finer mesh, with the empty bands raised by HSE06's shift. The index is at 633 nm, from ε∞ in a finite field, with that spectrum's dispersion. A defect's absorption can pull a cell's index below √ε∞.", "check_against_measurements": {"summary": "Against measurements on deposited films, at their measured densities, this method's mean error, and its root-mean-square error in a change, were: Young's modulus 15% high and 31% (9 cases, and 4 with no value); index 31% high and 76% (10 cases, and 7 with no value); dielectric constant κ 4% low and 23% (13 cases, and 1 with no value). Over amorphous materials of all sorts, they were 1% high and 2% for 50 bond lengths, and 1% high and 13% for 53 coordination numbers. The index did no better than predicting no change. No formation energy or thermal conductivity was compared.", "properties": {"Young's modulus": {"bar": "missed, with an error in a change of 31%, against a bar of 22% and 143% for predicting no change", "least_change_taken_as_resolved": "37%"}, "dielectric constant κ": {"bar": "missed, with an error in a change of 23%, against a bar of 15% and 40% for predicting no change", "least_change_taken_as_resolved": "27%"}, "mean bond length": {"bar": "missed, with an error in a change of 2.7% among films, against a bar of 2% and 22% for predicting no change", "least_change_taken_as_resolved": "4%"}, "mean coordination number": {"bar": "missed, with an error in a change of 13% (15% among films), against a bar of 10% and 69% for predicting no change", "least_change_taken_as_resolved": "17%"}}, "failed": {"refractive index": "an error in a change of 76%, against a bar of 3.5% and 18% for predicting no change"}}, "atoms_in_the_cell": {"B": 84, "H": 32, "N": 6}, "density_g_per_cm3": 1.47, "youngs_modulus_gpa": 73.569, "mean_coordination": 5.578, "mean_bond_length_angstrom": 1.76, "formation_energy_ev_per_atom": 0.017, "pressure_gpa": -0.047, "bulk_modulus_gpa": 46.336, "shear_modulus_gpa": 29.776, "hse06_gap_between_levels_at_gamma_ev": 1.387, "failures": ["It gave no response to a field. Its ε∞ was very uneven or far too large, as a level in the gap can make it, and is left out."], "structure_from_the_learned_potential": {"cubic_cell_side_angstrom": 10.498, "positions_angstrom": {"B": [[3.796, 9.181, 4.199], [2.948, 7.336, 9.657], [6.066, 6.382, 9.539], [6.016, 0.123, 2.978], [9.477, 4.713, 3.649], [2.553, 7.538, 6.935], [1.341, 1.348, 9.608], [2.661, 8.758, 5.776], [6.519, 3.588, 0.126], [4.494, 8.636, 1.505], [6.211, 7.558, 3.542], [7.929, 8.556, 0.777], [1.352, 2.997, 1.052], [3.661, 7.337, 0.83], [1.67, 7.862, 2.081], [6.018, 8.919, 2.377], [4.502, 0.838, 2.445], [3.126, 10.494, 3.215], [2.567, 6.392, 1.916], [3.586, 10.138, 1.522], [6.585, 5.83, 8.016], [9.696, 6.113, 4.863], [8.261, 4.608, 6.568], [4.645, 0.279, 4.136], [5.038, 5.156, 8.744], [1.961, 6.963, 0.483], [6.795, 8.524, 5.014], [1.705, 5.076, 4.325], [3.191, 5.933, 7.064], [7.754, 4.421, 8.141], [9.877, 2.803, 10.169], [0.023, 8.776, 6.958], [9.454, 4.512, 5.403], [1.159, 7.991, 5.789], [9.043, 8.936, 2.259], [0.613, 4.832, 2.911], [5.897, 2.404, 9.241], [9.792, 1.305, 8.19], [7.024, 5.544, 0.3], [5.354, 10.195, 1.347], [0.772, 6.739, 4.7], [1.081, 9.956, 7.927], [0.36, 3.868, 4.43], [9.55, 9.489, 0.652], [10.077, 8.119, 10.153], [3.606, 4.613, 10.335], [5.599, 9.286, 4.097], [6.808, 6.848, 4.965], [2.144, 8.38, 8.501], [4.87, 3.685, 9.752], [9.706, 6.656, 0.712], [3.506, 5.878, 8.759], [2.794, 9.492, 7.306], [10.187, 6.322, 3.279], [3.106, 8.795, 2.579], [7.603, 2.911, 9.151], [6.637, 2.834, 7.721], [1.398, 5.805, 6.896], [8.553, 8.941, 9.773], [1.136, 7.32, 9.474], [1.352, 9.772, 6.182], [0.733, 5.833, 8.467], [10.202, 4.998, 0.689], [2.175, 5.145, 0.799], [7.735, 5.99, 9.25], [5.023, 3.39, 8.028], [8.045, 4.395, 9.946], [7.968, 6.702, 1.153], [8.197, 5.96, 5.461], [1.421, 6.348, 3.198], [10.476, 8.163, 1.444], [2.173, 4.89, 8.063], [4.682, 8.106, 3.146], [8.551, 7.242, 10.013], [7.571, 7.912, 2.285], [0.374, 8.588, 8.647], [5.362, 5.109, 0.067], [0.544, 5.21, 5.617], [6.761, 5.751, 6.303], [0.918, 7.379, 7.558], [2.088, 5.711, 9.638], [9.231, 7.223, 2.311], [3.909, 5.517, 1.343], [6.219, 4.438, 7.255]], "H": [[2.488, 1.101, 9.762], [0.646, 2.71, 4.488], [6.837, 2.042, 6.861], [5.641, 1.276, 9.473], [4.445, 2.002, 2.193], [4.081, 2.987, 7.439], [2.242, 2.504, 1.66], [5.932, 0.022, 0.365], [1.1, 0.227, 5.521], [4.695, 0.993, 5.089], [9.388, 8.901, 6.638], [9.096, 9.816, 3.056], [3.595, 8.254, 5.083], [5.704, 7.506, 9.673], [2.805, 4.685, 4.523], [5.784, 6.24, 5.484], [9.894, 0.926, 6.146], [3.91, 5.467, 6.25], [8.648, 1.147, 9.894], [9.879, 0.131, 0.667], [2.098, 0.536, 3.463], [7.713, 9.126, 5.449], [3.734, 10.158, 7.598], [8.557, 4.365, 2.973], [10.149, 5.403, 8.597], [6.624, 3.019, 1.165], [2.85, 10.358, 0.625], [8.429, 1.635, 6.616], [4.425, 4.995, 2.284], [7.045, 0.706, 3.113], [2.179, 3.703, 8.037], [8.217, 9.562, 8.822]], "N": [[9.328, 1.288, 6.896], [0.587, 0.747, 8.567], [8.911, 1.975, 9.335], [0.7, 2.356, 10.454], [9.368, 4.06, 0.054], [0.913, 4.383, 1.409]]}}, "structure_relaxed_by_dft": {"cubic_cell_side_angstrom": 10.498, "positions_angstrom": {"B": [[3.855, 9.297, 4.195], [2.858, 7.414, 9.688], [6.102, 6.436, 9.611], [6.039, 0.204, 2.876], [9.559, 4.501, 3.691], [2.525, 7.512, 6.908], [1.29, 1.321, 9.56], [2.601, 8.735, 5.767], [6.506, 3.525, 0.067], [4.499, 8.617, 1.528], [6.361, 7.807, 3.668], [8.069, 8.844, 1.035], [1.345, 2.965, 1.003], [3.668, 7.353, 0.789], [1.752, 7.829, 2.186], [6.067, 8.967, 2.33], [4.508, 0.887, 2.347], [3.149, 0.057, 3.201], [2.567, 6.364, 1.901], [3.576, 10.123, 1.522], [6.578, 5.861, 8.055], [9.615, 5.876, 4.903], [8.56, 4.576, 6.514], [4.675, 0.422, 4.054], [5.033, 5.21, 8.79], [1.878, 7.019, 0.548], [6.578, 8.644, 5.203], [1.755, 5.142, 4.258], [3.178, 5.919, 7.059], [7.773, 4.437, 8.04], [9.856, 2.789, 10.137], [10.463, 8.723, 6.924], [9.718, 4.189, 5.393], [1.103, 7.958, 5.729], [9.241, 8.942, 2.359], [0.632, 4.772, 2.873], [5.89, 2.406, 9.141], [9.71, 1.239, 8.168], [7.061, 5.596, 0.305], [5.333, 10.189, 1.286], [0.682, 6.688, 4.678], [1.035, 9.928, 7.914], [0.589, 3.771, 4.376], [9.712, 9.499, 0.697], [10.137, 8.108, 10.165], [3.582, 4.658, 10.281], [5.651, 9.446, 4.06], [6.721, 6.903, 5.094], [2.107, 8.423, 8.498], [4.859, 3.69, 9.774], [9.728, 6.623, 0.671], [3.47, 5.889, 8.758], [2.717, 9.509, 7.265], [10.097, 6.175, 3.284], [3.123, 8.834, 2.658], [7.59, 2.951, 9.101], [6.587, 2.944, 7.64], [1.405, 5.73, 6.901], [8.565, 8.88, 9.911], [1.105, 7.283, 9.407], [1.279, 9.739, 6.138], [0.728, 5.779, 8.463], [10.205, 4.981, 0.667], [2.158, 5.146, 0.794], [7.76, 6.029, 9.237], [4.968, 3.391, 8.036], [8.054, 4.396, 9.921], [7.961, 6.653, 1.26], [8.077, 6.001, 5.503], [1.339, 6.358, 3.171], [0.105, 8.112, 1.419], [2.196, 4.87, 8.071], [4.743, 8.163, 3.202], [8.677, 7.201, 9.903], [7.639, 7.947, 2.356], [0.352, 8.536, 8.59], [5.39, 5.091, 0.068], [0.612, 5.131, 5.609], [6.652, 5.718, 6.23], [0.888, 7.319, 7.505], [2.064, 5.689, 9.629], [9.315, 7.217, 2.276], [3.931, 5.529, 1.293], [6.056, 4.561, 7.346]], "H": [[2.443, 1.076, 9.686], [1.041, 2.667, 4.372], [6.767, 2.209, 6.725], [5.635, 1.263, 9.312], [4.428, 2.033, 2.04], [4.036, 3.006, 7.422], [2.247, 2.471, 1.59], [5.874, 10.48, 0.273], [1.01, 0.195, 5.48], [4.76, 1.165, 4.976], [9.309, 8.816, 6.653], [9.42, 9.703, 3.254], [3.782, 8.655, 5.309], [5.755, 7.559, 9.768], [2.897, 4.872, 4.442], [5.647, 6.348, 5.56], [9.718, 0.774, 6.136], [3.924, 5.424, 6.277], [8.57, 1.189, 9.877], [10.105, 0.116, 0.648], [2.133, 0.607, 3.466], [7.016, 9.048, 6.228], [3.652, 10.202, 7.521], [8.619, 4.077, 3.085], [10.148, 5.333, 8.593], [6.674, 2.972, 1.109], [2.808, 10.307, 0.64], [8.305, 1.571, 6.633], [4.425, 5.009, 2.255], [7.055, 0.819, 2.96], [2.219, 3.685, 8.082], [8.118, 9.576, 9.052]], "N": [[9.173, 1.138, 6.903], [0.513, 0.707, 8.545], [8.87, 1.985, 9.293], [0.675, 2.332, 10.415], [9.361, 4.042, 0.029], [0.918, 4.35, 1.379]]}}, "run_times": ["melt and quenches on learned NEPs in LAMMPS, and an anneal on PET-MAD-S 1.6, 6 runs (120 to 122 atoms): 3,528 to 7,440 s each on 4 vCPUs (AMD EPYC, Intel Xeon).", "r²SCAN+rVV10 relaxation in VASP, 5 runs (120 to 122 atoms): 530 to 1,670 s each on 16 vCPUs (AMD EPYC, Intel Xeon).", "r²SCAN response to a field in VASP, 3 runs (120 to 122 atoms): 1,256 to 1,665 s each on 16 vCPUs (AMD EPYC).", "r²SCAN response to a field in VASP (again, by damped steps, as the Born charges had missed their sum rule), 2 runs (120 to 122 atoms): 3,134 to 3,238 s each on 16 vCPUs (AMD EPYC).", "r²SCAN+rVV10 force constants in VASP, with no result: 460 s on 16 vCPUs (AMD EPYC).", "r²SCAN+rVV10 elastic constants in VASP, 5 runs (120 to 122 atoms): 979 to 1,565 s each on 16 vCPUs (AMD EPYC, Intel Xeon).", "HSE06 levels in VASP, 3 runs (120 to 122 atoms): 55 to 88 s each on 16 vCPUs (AMD EPYC, Intel Xeon).", "r²SCAN optical spectrum in VASP, 3 runs (120 to 122 atoms): 373 to 495 s each on 16 vCPUs (AMD EPYC).", "r²SCAN+rVV10 force constants in VASP, 2 runs (120 to 122 atoms): 688 to 713 s each on 16 vCPUs (Intel Xeon)."]}